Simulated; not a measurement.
{"formula": "Mo4Al", "space_group": "I4/m", "property": "electric field gradients and quadrupole couplings", "method": {"name": "r²SCAN", "program": "dft", "known_error": "In our tests on 74 crystals, 83 quadrupole couplings of various elements lay typically 10% from the measured ones, and within 25% four times in five, though small ones can be far off."}, "notes": ["The gradients are for atoms at rest. Vzz is the tensor's principal value of largest size. A coupling is the size of eQVzz/h, for the isotope's tabulated quadrupole moment Q (Stone, IAEA, INDC(NDS)-0833, 2021)."], "caution": "Some of these results are doubtful; see the notes after them.", "structure": {"cell": {"a": 6.98, "c": 3.163}, "sites": [["Mo", "8h", 0.193, 0.3899, 0], ["Al", "2a", 0, 0, 0]], "relaxed_in": "r²SCAN", "starting_structure": "a calculated one from the Alexandria database"}, "values": {"sites": {"Mo": {"Vzz_1e21_V_per_m2": -3.1, "asymmetry": 0.68, "isotope": "95Mo", "quadrupole_coupling_size_MHz": 1.65, "highest_NQR_line_MHz": 0.46}, "Al": {"Vzz_1e21_V_per_m2": 1.04, "asymmetry": 0.0, "Vzz_axis": "along c", "isotope": "27Al", "quadrupole_coupling_size_MHz": 3.69, "highest_NQR_line_MHz": 1.11}}}, "ground_state": {"method": "r²SCAN", "program": "dft", "energy_above_hull_meV_per_atom": 83, "magnetic_order": "none"}, "notes_on_the_results": {"notes": ["By Löwdin's projections, Al's p orbital along the axis of Vzz holds 0.73 electrons, and the two across it 0.84 each on average. These counts move charge from anions to cations, so they compare only between sites with like neighbours, and to about 0.03 electron. In our tests an imbalance of under 0.2 electron followed the gradient poorly.", "At Mo, a coarser mesh of k-points may change the gradient by up to a quarter, or by 0.04 × 10²¹ V/m² where it is small."]}, "run_times": {"this_property": ["r²SCAN single point with electric field gradients (5 atoms, 5,184 k-points): 13 s on 16 vCPUs (Intel Xeon).", "r²SCAN single point with electric field gradients (5 atoms, 2,560 k-points): 10 s on 4 vCPUs (AMD EPYC).", "r²SCAN single point (5 atoms, 1,296 k-points): 8 s on 4 vCPUs (AMD EPYC).", "Together these used 4.7 vCPU-minutes."]}}